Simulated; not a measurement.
{"formula": "Fe3Co", "space_group": "Fm-3m", "property": "relaxed structure and formation energy", "method": {"name": "r²SCAN", "program": "dft", "known_error": "On magnetic metals in our tests, it missed measured formation enthalpies by 0.08 eV per atom and volumes by 2% on average. Its competing phases and elements may have used one too. Put on one zero, their energies agreed within 0.13 meV per atom in nine of ten, but about one magnetic run in fifty ended in another state."}, "notes": ["A learned potential took the relaxation's first steps, and DFT finished it. No distortion of lower symmetry was looked for, except any that an order of spins or orbitals brings, so the crystal may be unstable against one.", "The hull is built from a list of measured and predicted phases of these elements, in the same method. Most of those were relaxed by a learned potential and then loosely by DFT, which in a few left the potential's cell as it was.", "In our tests the cohesive energies of 22 transition metals missed by 0.4 eV per atom on average, and a compound carries its elements' errors in proportion.", "The states at the Fermi level are averaged over about 0.1 eV.", "A label such as Fe1 counts that element's sites, in the structure's order.", "The formation energy is relative to ferromagnetic bcc Fe and ferromagnetic fcc Co (lower in r²SCAN than its usual form).", "r²SCAN puts the magnetic metals Cr, Fe and Co too low in energy beside many of their compounds, so one that has been made can seem unstable, most of all where that element is among its competing phases. In our tests, the formation energies of CoSb, Co₂P, Zr₂Co, HfCo₂, FeGe, FeSi and Cr₃Si lay about 0.1 to 0.2 eV per atom above measured ones, but those of Pt's alloys with Cr or Fe (CrPt₃, FePt, FePt₃ and Fe₃Pt) lay about as far below.", "r²SCAN can give a metal moments that are too large, or that the real one lacks, and can choose the wrong order."], "structure": {"cell": {"a": 5.676}, "sites": [["Fe", "4a", 0, 0, 0], ["Fe", "8c", 0.25, 0.25, 0.25], ["Co", "4b", 0.5, 0.5, 0.5]], "relaxed_in": "r²SCAN", "before_relaxation": {"source": "an ordered model of a disordered alloy, made by putting other elements into a structure from the Materials Project or the Crystallography Open Database and relaxing it with the learned potential PET-OMat", "space_group": "Fm-3m", "cell": {"a": 5.682}, "sites": [["Fe", "4a", 0, 0, 0], ["Fe", "8c", 0.25, 0.25, 0.25], ["Co", "4b", 0.5, 0.5, 0.5]]}}, "values": {"formation_energy_eV_per_atom": -0.114, "energy_above_hull_meV_per_atom": 17, "cohesive_energy_eV_per_atom": 4.79, "band_gap_eV": 0.0, "states_at_fermi_level_per_eV_per_atom": 0.32, "unenhanced_sommerfeld_coefficient_mJ_per_K2_per_mol_of_atoms": 0.76, "density_g_per_cm3": 8.22, "volume_Å3_per_atom": 11.43, "magnetic_order": "ferromagnetic", "kind_of_order_is_decided_in_this_method": true, "net_moment_μB_per_formula_unit": 9.73, "dimensions_of_bonding": 3, "is_polar": false, "nearest_neighbours_Å": {"Fe–Co": 2.46, "Fe–Fe": 2.46}, "neighbours": {"Fe1": "8 Fe at 2.46 Å and 6 Co at 2.84 Å", "Fe2": "4 Co at 2.46 Å and 10 Fe (4 at 2.46 and 6 at 2.84 Å)", "Co": "14 Fe (8 at 2.46 and 6 at 2.84 Å)"}, "lowest_mixture_of_other_formulas": [{"formula": "Fe5Co2", "space_group": "R-3m", "share_of_atoms": 0.583, "formation_energy_eV_per_atom": -0.146, "structure_is_from": "Alexandria"}, {"formula": "Fe4Co", "space_group": "I4/mmm", "share_of_atoms": 0.417, "formation_energy_eV_per_atom": -0.109, "structure_is_from": "Alexandria"}], "energy_above_that_mixture_meV_per_atom": 17}, "measured": ["Measured on Fe3Co (phase not stated): saturation moment per atom 2.5 μB (approximate peak value of Fe-Co alloys near this composition).", "Measured on Fe0.75Co0.25 (alloy, Im-3m): saturation moment per atom 2.45 μB (magnetization)."], "notes_on_the_results": {"notes": ["Another structure of this formula, one from the Materials Project in space group P4/mmm, lies 11 meV per atom below the crystal. That structure has a formation energy of −0.125 eV per atom and 11.5 Å³ per atom, and is listed with 4 atoms in its primitive cell. On its own mesh of k-points, that structure's gap is zero in r²SCAN.", "The relaxed crystal is itself among the listed phases, one built by analogy with a form of Fe₃Rh."]}, "run_times": {"relaxation_and_ground_state": ["The learned potential PET-OMat, first guess at the structure, which DFT may not use (4 atoms): 11 s on 4 vCPUs (AMD EPYC).", "r²SCAN single point, 12 runs: from 3 s (4 atoms, 1,024 k-points, light settings) to 99 s (16 atoms, 490 k-points, spin-polarised) on 4 vCPUs, summing to 3.6 min.", "r²SCAN single point, 2 runs (spin-polarised, light settings): 6 s (8 atoms, 512 k-points) and 31 s (16 atoms, 256 k-points) on 16 vCPUs.", "r²SCAN relaxation, 6 runs (spin-polarised): from 8 s (4 atoms, 1,024 k-points, 5 steps) to 1.7 min (16 atoms, 210 k-points, 7 steps) on 4 vCPUs, summing to 3.5 min.", "r²SCAN relaxation (16 atoms, 490 k-points, spin-polarised, 7 steps): 4 s on one H100 GPU.", "r²SCAN single point, 2 runs (4 atoms, 1,024 k-points, spin-polarised, light settings): 29 to 54 s each on 4 vCPUs.", "r²SCAN relaxation, with its SCF unconverged (8 atoms, 392 k-points, spin-polarised, 6 steps): 13 min on 4 vCPUs (Intel Xeon Platinum 8488C).", "r²SCAN relaxation (8 atoms, 392 k-points, spin-polarised, 19 steps): 10 min on 16 vCPUs (AMD EPYC).", "r²SCAN single point with band energies (4 atoms, 17×17×17 k-mesh, bands at 145 k-points, spin-polarised): 16 s on 4 vCPUs (Intel Xeon 6975P-C).", "Together these used 4.3 vCPU-hours and 4 s of an H100."]}}